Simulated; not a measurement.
{"formula": "Rh2SnSb", "space_group": "Pmc2_1", "property": "Mössbauer parameters", "of": {"nucleus": "119Sn"}, "method": {"name": "r²SCAN", "program": "dft", "known_error": "In our tests its isomer shifts missed 27 measured ones by 0.12 mm/s on average, and its splittings were typically a quarter off, and too large for tin(II)."}, "notes": ["The parameters are for atoms at rest. Velocities are for the γ ray of 23.87 keV. The splitting has the sign of eQVzz, for the excited level's tabulated quadrupole moment Q of −132 mb (Stone, IAEA, INDC(NDS)-0833, 2021).", "The isomer shift is against CaSnO₃ or SnO₂, from the density at the nucleus by a straight line that is fitted to the measured shifts of 27 sites. How well it ranks similar crystals hasn't been tested.", "Spin–orbit coupling is left out, which can move the gradients at and beside Sn and Sb. In our tests it moved some heavy elements' by next to nothing, and Bi's in Bi₂Se₃ by over half."], "structure": {"cell": {"a": 3.878, "b": 6.554, "c": 5.837}, "sites": [["Rh", "2a", 0, 0.0453, 0], ["Rh", "2b", 0.5, 0.4545, 0.0117], ["Sn", "2a", 0, 0.3392, 0.3052], ["Sb", "2b", 0.5, 0.1669, 0.703]], "relaxed_in": "r²SCAN", "starting_structure": "a calculated one from the Open Quantum Materials Database"}, "values": {"sites": {"Sn": {"isomer_shift_mm_per_s": 1.74, "quadrupole_splitting_mm_per_s": -0.9, "Vzz_1e21_V_per_m2": 9.97, "asymmetry": 0.76, "Vzz_axis": "at 86° to its shortest bond (to Rh)"}}}, "ground_state": {"method": "r²SCAN", "program": "dft", "energy_above_hull_meV_per_atom": 0, "magnetic_order": "none"}, "notes_on_the_results": {"notes": ["By Löwdin's projections, Sn's valence shell holds 1.41 s and 2.57 p electrons, of which the p orbital along the axis of Vzz holds 0.80 electrons, and the two across it 0.88 each on average. These counts move charge from anions to cations, so they compare only between sites with like neighbours, and to about 0.03 electron. In our tests an imbalance of under 0.2 electron followed the gradient poorly. In a few test crystals an s electron was worth about +3.6 mm/s of shift, and a p electron −0.4."]}, "run_times": {"this_property": ["r²SCAN single point with electric field gradients, 2 runs (8 atoms): 21 s (1,232 k-points) and 38 s (2,700 k-points) on 16 vCPUs (AMD EPYC).", "r²SCAN single point (8 atoms, 600 k-points): 86 s on 4 vCPUs (Intel Xeon).", "Together these used 21 vCPU-minutes."]}}